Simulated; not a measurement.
{"formula": "Zr3Au4Sn4", "space_group": "I-42m", "property": "effective masses", "method": {"name": "r²SCAN without spin–orbit coupling or phonons, as the bare bands' conductivity masses, averaged over each edge's carriers at 300 K", "program": "The DFT code and BoltzTraP2 26.3.1", "known_error": "In our tests against HSE06 with spin–orbit coupling, r²SCAN's mean masses were 8% off for the electrons of 12 semiconductors and 13% off for the holes of nine, which were mostly too light."}, "notes": ["A carrier's mass is the harmonic mean over directions.", "The distance to the next band is the least at one k-point, among the states within 0.1 eV of the edge.", "Values are capped at 50 mₑ. A heavier mass is only rough, and the interpolation's noise can make it far too light.", "Coordinates of k are in the reciprocal axes of the conventional cell.", "The remaining notes are on the crystal's structure and ground state.", "In an intermetallic compound, boride, carbide or silicide of a transition metal, the gap in r²SCAN can be too wide as well as too narrow."], "structure": {"cell": {"a": 6.448, "c": 12.866}, "sites": [["Zr", "2a", 0, 0, 0], ["Zr", "4d", 0, 0.5, 0.25], ["Au", "8i", 0.2394, 0.2394, 0.1274], ["Sn", "4c", 0, 0.5, 0], ["Sn", "4e", 0, 0, 0.2651]], "relaxed_in": "r²SCAN", "starting_structure": "a calculated one from the Open Quantum Materials Database"}, "values": {"electron_mass_mₑ": 0.66, "electron_masses_by_direction_mₑ": {"in the ab plane": 1.1, "along c": 0.36}, "electron_density_of_states_mass_mₑ": 1.5, "effective_density_of_conduction_states_at_300_K_per_cm3": 4.5e+19, "conduction_bottom_at": "zone-boundary point k = (0, 0, 1)", "distance_to_the_next_conduction_band_eV": 0.0, "hole_mass_mₑ": 0.53, "hole_masses_by_direction_mₑ": {"in the ab plane": 0.36, "along c": "over 50"}, "hole_density_of_states_mass_mₑ": 1.5, "effective_density_of_valence_states_at_300_K_per_cm3": 4.8e+19, "valence_top_at": "zone-boundary point k = (0.5, 0.5, 0)", "distance_to_the_next_valence_band_eV": 0.4}, "ground_state": {"method": "r²SCAN", "program": "dft", "energy_above_hull_meV_per_atom": 0, "magnetic_order": "none"}, "notes_on_the_results": {"notes": ["Two bands meet at the conduction bottom, to within 5 meV.", "Holes, whose edge lies at the zone-boundary point k = (0.5, 0.5, 0): 0.36 mₑ in the ab plane and 56 along c, with a harmonic mean of 0.53. Their density-of-states mass, with all bands and valleys, is 1.54 mₑ. At the edge's own wavevector, the next band lies 0.47 eV lower. Among the states within 0.1 eV of the edge, that vertical distance falls to about 0.40 eV."]}, "run_times": {"this_property": ["r²SCAN single point with band energies, 2 runs (11 atoms, 5×5×5 k-mesh): 15 s (bands at 1 k-point) and 21 s (bands at 27 k-points) on 4 vCPUs.", "r²SCAN single point with band energies, 5 runs (11 atoms, 5×5×5 k-mesh): from 15 s (bands at 155 k-points) to 22 s (bands at 320 k-points) on 16 vCPUs (AMD EPYC), summing to 98 s.", "BoltzTraP2, band interpolation and Boltzmann transport (11 atoms, 7 bands, 641 irreducible k-points): 16 s on 4 vCPUs (AMD EPYC).", "Together these used 30 vCPU-minutes."]}}